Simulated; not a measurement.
{"formula": "CsLiThSe3", "space_group": "Cmcm", "property": "Bader charges", "method": {"name": "r²SCAN+rVV10, with Bader's analysis of the density", "program": "our DFT code", "known_error": "In our tests on over 100 crystals, our DFT code's and VASP's mean charges of an element differed by 0.01 e in the median, and by about 0.3 e at most, in perchlorates, where our DFT code's match a calculation with all the electrons."}, "notes": ["Sites are numbered by element in the order of the structure's list, and are given only where an element's atoms differ by 0.05 e or more.", "A Bader charge is not an oxidation state: in a salt it's usually smaller, and in an alloy it also counts how the atoms share the space.", "Our own script averages the atoms' charges, and gives any maximum of the density on a bond between two like atoms of a non-metal or metalloid to those atoms.", "The values leave out spin–orbit coupling.", "The remaining notes are on the crystal's structure and ground state.", "The gap in r²SCAN+rVV10 is typically 20 to 30% too narrow, by our tests."], "structure": {"cell": {"a": 4.338, "b": 15.314, "c": 11.238}, "sites": [["Cs", "4c", 0, 0.2604, 0.25], ["Li", "4c", 0, 0.5408, 0.25], ["Th", "4a", 0, 0, 0], ["Se", "4c", 0, 0.9507, 0.25], ["Se", "8f", 0, 0.3785, 0.5521]], "relaxed_in": "r²SCAN+rVV10", "starting_structure": "a calculated one from the Alexandria database"}, "values": {"mean_charges_e": {"Cs": 0.8, "Li": 0.87, "Th": 2.24, "Se": -1.3}, "charges_of_unlike_sites_e": {"Se1": -1.35, "Se2": -1.28}, "mean_basin_volumes_Å3": {"Cs": 38.4, "Li": 3.6, "Th": 22.1, "Se": 40.8}}, "ground_state": {"method": "r²SCAN+rVV10", "program": "our DFT code", "energy_above_hull_meV_per_atom": 0, "magnetic_order": "none"}, "run_times": {"this_property": ["Our DFT code, r²SCAN+rVV10 single point with Bader charges (12 atoms, 120 k-points): 43 s on 4 vCPUs (Intel Xeon)."]}}